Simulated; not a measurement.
{"formula": "TlIBr", "space_group": "I4/mmm", "property": "orbital make-up of the electronic states", "method": {"name": "r²SCAN+rVV10, with Löwdin's projections of the states", "program": "our DFT code", "known_error": "In our tests on 61 crystals, our DFT code and VASP agreed within 0.05 eV on a centre and 1 point on a share nine times in ten, but another choice of orbitals often changes a share by 10 to 60% of itself, and typically moves a centre by 0.1 eV, or by 0.3 for an early metal's d and 0.7 for a metal's p."}, "notes": ["Our DFT code projects the states on free atoms' orbitals, made orthogonal by Löwdin's method, and our own script averages over energy, so counts and shares are approximate.", "A shell's centre is the mean energy of the middle 80% of its filled states, over all its element's atoms, and its marks are the means around their 10% and 90% points. Its count includes its share of the bonds, so a formally empty shell has one too.", "Energies are from the valence-band top, and states are counted down to −17 eV. A shell may have gaps between its marks, so its centre is a mean and needn't be a level. Weight in a distant band can pull a mark far out, and the centre too.", "The shares of the highest filled and the lowest empty state are means over any states that are degenerate with them. Those within 0.3 eV can differ, since a flatter band nearby can outweigh that state.", "The rest of the states lies in shells that aren't named, such as most elements' outer s, or in no orbital, as between the atoms.", "These states are calculated without spin–orbit coupling, which would split Br 4p, I 5p and Tl 6p.", "The remaining notes are on the crystal's structure and ground state.", "The gap of a halide in r²SCAN+rVV10 is typically 25 to 35% too narrow, by our tests.", "With spin–orbit coupling a gap in r²SCAN+rVV10 is usually too narrow, so it needn't be nearer the real one than the gap without."], "structure": {"cell": {"a": 4.482, "c": 22.826}, "sites": [["Tl", "4e", 0, 0, 0.1593], ["I", "4e", 0, 0, 0.4392], ["Br", "4e", 0, 0, 0.3014]], "relaxed_in": "r²SCAN+rVV10", "starting_structure": "a calculated one, made by putting other elements into a structure from the Materials Project or the Crystallography Open Database and relaxing it with the learned potential PET-OMat"}, "values": {"filled_shells": {"Tl 6s": {"electrons_per_atom": 2.0, "centre_eV": -3.57, "lower_mark_eV": -5.0, "upper_mark_eV": -0.5}, "Tl 6p": {"electrons_per_atom": 0.9, "centre_eV": null, "lower_mark_eV": null, "upper_mark_eV": -0.9}, "I 5p": {"electrons_per_atom": 5.0, "centre_eV": -1.73, "lower_mark_eV": -4.2, "upper_mark_eV": -0.2}, "Br 4p": {"electrons_per_atom": 5.3, "centre_eV": -1.61, "lower_mark_eV": -3.9, "upper_mark_eV": -0.5}}, "shares_within_0.3_eV_of_the_valence_band_top_percent": {"I 5p": 71, "Br 4p": 18, "Tl 6s": 9, "Tl 6p": 1, "the rest": 1}, "shares_within_0.3_eV_of_the_conduction_band_bottom_percent": {"I 5p": 70, "Br 4p": 13, "Tl 6p": 10, "the rest": 6}, "shares_of_the_highest_filled_state_percent": {"I 5p": 94, "Br 4p": 6}, "shares_of_the_lowest_empty_state_percent": {"I 5p": 63, "Tl 6p": 18, "Br 4p": 12, "the rest": 7}}, "ground_state": {"method": "r²SCAN+rVV10", "program": "our DFT code", "energy_above_hull_meV_per_atom": 13, "magnetic_order": "none"}, "notes_on_the_results": {"notes": ["Part of Tl 6p lies far down, among the s bands, which pull its lower mark down to −14.1 eV, and can pull its centre too, which comes out at −4.04 eV, so neither is given as a value."]}, "run_times": {"this_property": ["Our DFT code, r²SCAN+rVV10 single point with density of states (6 atoms, 6×6×6 k-mesh, 13×13×13 k-mesh for the density of states): 21 s on 16 vCPUs (Intel Xeon)."]}}